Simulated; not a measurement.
{"formula": "SnWO4", "space_group": "P2/c", "property": "orbital make-up of the electronic states", "method": {"name": "r²SCAN, with Löwdin's projections of the states", "program": "our DFT code", "known_error": "In our tests on 61 crystals, our DFT code and VASP agreed within 0.05 eV on a centre and 1 point on a share nine times in ten, but another choice of orbitals often changes a share by 10 to 60% of itself, and typically moves a centre by 0.1 eV, or by 0.3 for an early metal's d and 0.7 for a metal's p."}, "notes": ["Our DFT code projects the states on free atoms' orbitals, made orthogonal by Löwdin's method, and our own script averages over energy, so counts and shares are approximate.", "A shell's centre is the mean energy of the middle 80% of its filled states, over all its element's atoms, and its marks are the means around their 10% and 90% points. Its count includes its share of the bonds, so a formally empty shell has one too.", "What a shell has below the lowest energy that is counted, as in the 2s bands of N, O and F, is left out, so its count can be short.", "Energies are from the valence-band top, and states are counted down to −12 eV, or −17 for Sn 5s. A shell may have gaps between its marks, so its centre is a mean and needn't be a level. Weight in a distant band can pull a mark far out, and the centre too.", "The shares of the highest filled and the lowest empty state are means over any states that are degenerate with them. Those within 0.3 eV can differ, since a flatter band nearby can outweigh that state.", "The rest of the states lies in shells that aren't named, such as most elements' outer s, or in no orbital, as between the atoms. Most metals' empty p shells aren't projected on, so their neighbours' counts and shares take in part of that weight.", "These states are calculated without spin–orbit coupling, which would split Sn 5p and W 5d.", "The remaining notes are on the crystal's structure and ground state.", "The gap in r²SCAN is typically 20 to 30% too narrow, by our tests."], "caution": "The crystal's structure or ground state is in some doubt; see the notes after the results.", "values": {"filled_shells": {"Sn 5s": {"electrons_per_atom": 1.7, "centre_eV": -3.87, "lower_mark_eV": -7.8, "upper_mark_eV": -0.6}, "Sn 5p": {"electrons_per_atom": 0.9, "centre_eV": -3.88, "lower_mark_eV": -6.5, "upper_mark_eV": -0.8}, "W 5d": {"electrons_per_atom": 3.1, "centre_eV": -5.4, "lower_mark_eV": -7.0, "upper_mark_eV": -3.3}, "O 2p": {"electrons_per_atom": 4.8, "centre_eV": -3.92, "lower_mark_eV": -6.6, "upper_mark_eV": -2.0}}, "shares_within_0.3_eV_of_the_valence_band_top_percent": {"Sn 5s": 43, "O 2p": 43, "Sn 5p": 10, "W 5d": 2, "the rest": 3}, "shares_within_0.3_eV_of_the_conduction_band_bottom_percent": {"W 5d": 58, "O 2p": 18, "Sn 5p": 18, "the rest": 6}, "shares_of_the_highest_filled_state_percent": {"Sn 5s": 45, "O 2p": 43, "Sn 5p": 9, "the rest": 2}, "shares_of_the_lowest_empty_state_percent": {"W 5d": 67, "Sn 5p": 14, "O 2p": 14, "the rest": 4}}, "structure": {"cell": {"a": 4.994, "b": 7.529, "c": 5.012, "beta": 84.58}, "sites": [["Sn", "2e", 0, 0.2174, 0.25], ["W", "2f", 0.5, 0.6405, 0.25], ["O", "4g", 0.2674, 0.2129, 0.6279], ["O", "4g", 0.2877, 0.4169, 0.0812]], "relaxed_in": "r²SCAN", "starting_structure": "a calculated one from the Open Quantum Materials Database"}, "ground_state": {"method": "r²SCAN", "program": "our DFT code", "energy_above_hull_meV_per_atom": 47, "magnetic_order": "none"}, "notes_on_the_results": {"notes": ["The remaining notes are on the crystal's structure and ground state.", "The crystal's relaxation moved far from the starting structure.", "Another structure of this formula, a measured one (COD 9007595) in space group Pnna, lies 45 meV per atom below the crystal."]}, "run_times": {"this_property": ["Our DFT code, r²SCAN single point with density of states (12 atoms, 100 k-points, 968-point k-mesh for the density of states): 21 s on 16 vCPUs (AMD EPYC)."]}}